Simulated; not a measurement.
{"formula": "TiCl3", "space_group": "C2/c", "property": "one free layer's structure and bands, and the energy to peel it off the crystal", "method": {"name": "r²SCAN+U+rVV10 (U = 1.4 eV on Ti), with HSE06 for the gap that is marked so", "program": "dft", "known_error": "Layers with moments or a Hubbard U are all but untested against measurement, and in our tests of r²SCAN+rVV10 on others its exfoliation energies lay within the wide scatter of measurements for three crystals and 35% under the one measurement for a fourth, the gaps of 11 monolayers were on average a fifth narrower than tunnelling spectra give on a substrate (which itself narrows them), and the ionisation energies of three dichalcogenides were within 0.15 eV of the usual values on a substrate, so that with the narrow gaps their affinities came out 0.4 to 0.6 eV too large, while wide-gap BN's ionisation energy was 1.5 eV too small. Those tests were all without HSE06."}, "notes": ["The gap is called direct or indirect in the zone of the layer's magnetic cell.", "X lies along the layer's a, and Y along its b.", "Here k is in the reciprocal vectors of the layer's cell.", "The layer's gap and levels depend on the Hubbard U, and on the program: in our tests on three such layers, two programs' gaps differed by 0.03 to 0.5 eV.", "The layer's values leave out spin–orbit coupling.", "The free layer keeps the order of spins that it has within the crystal, and no other was tried.", "The shortest contact between the crystal's layers is Cl–Cl.", "The layer was relaxed with about 14 Å of vacuum between its images, keeping its symmetry, and wasn't tested for distortions or unstable vibrations. Its cell is converged to about 0.3% by its stress, with any steps made between relaxations in fixed cells.", "The space group and the ground state are the bulk crystal's, as are the sizes of the errors in the later notes, though their warnings about the method hold for the layer too.", "The remaining notes are on the crystal's structure and ground state.", "In our tests on five chlorides and bromides, the gap in r²SCAN with a U was up to 1.5 eV too narrow.", "r²SCAN+U+rVV10 can choose the wrong magnetic order, or give one to a crystal that really has none.", "A U can give moments to a compound with one d electron that really has none, as it does the metal SrVO₃, and VO₂, whose ions really pair.", "With a U, an order of the d orbitals can distort a crystal far more than it really does."], "caution": "Some of these results are doubtful; see the notes after them.", "values": {"exfoliation_energy_meV_per_Å2": 11.9, "exfoliation_energy_meV_per_atom": 49, "layer_band_gap_eV": 1.79, "layer_gap_is_direct": null, "layer_least_direct_gap_eV": 1.82, "layer_least_direct_gap_at": "Y", "layer_band_gap_hse06_eV": 2.7, "layer_ionisation_energy_eV": 6.64, "layer_electron_affinity_eV": 4.85, "layer_magnetic_order": "antiferromagnetic", "layer_thickness_between_outermost_nuclei_Å": 2.83, "layer_strain_when_freed_percent": {"least": 0.1, "greatest": 0.3}, "layer_spacing_in_the_crystal_Å": 5.82, "shortest_contact_between_layers_Å": 3.63}, "structure": {"free_layer": {"layer_group_in_its_standard_setting": "c2/m11", "cell": {"a": 6.126, "b": 10.863, "gamma": 90.0}, "columns": ["element", "x", "y", "height_Å", "moment_within_its_sphere_μB"], "atoms": [["Ti", 0.0, 0.1609, 0.0, 0.82], ["Ti", 0.0, 0.8391, 0.0, -0.82], ["Ti", 0.5, 0.3391, 0.0, 0.82], ["Ti", 0.5, 0.6609, 0.0, -0.82], ["Cl", 0.1481, 0.0, -1.417, 0.0], ["Cl", 0.6481, 0.5, -1.417, 0.0], ["Cl", 0.184, 0.3225, -1.379, -0.01], ["Cl", 0.184, 0.6774, -1.379, 0.01], ["Cl", 0.684, 0.1774, -1.379, -0.01], ["Cl", 0.684, 0.8225, -1.379, 0.01], ["Cl", 0.316, 0.1774, 1.379, -0.01], ["Cl", 0.316, 0.8225, 1.379, 0.01], ["Cl", 0.816, 0.3225, 1.379, -0.01], ["Cl", 0.816, 0.6774, 1.379, 0.01], ["Cl", 0.3519, 0.5, 1.417, 0.0], ["Cl", 0.8519, 0.0, 1.417, 0.0]], "relaxed_in": "r²SCAN+U+rVV10 (U = 1.4 eV on Ti)"}, "bulk_crystal": {"cell": {"a": 6.107, "b": 10.847, "c": 11.642, "beta": 90.56}, "sites": [["Ti", "4e", 0, 0.0062, 0.25], ["Ti", "4e", 0, 0.328, 0.25], ["Cl", "8f", 0.149, 0.1673, 0.1291], ["Cl", "8f", 0.181, 0.1564, 0.6315], ["Cl", "8f", 0.1806, 0.4907, 0.1317]], "relaxed_in": "r²SCAN+U+rVV10 (U = 1.4 eV on Ti)", "starting_structure": "a measured one from the Crystallography Open Database"}}, "ground_state": {"method": "r²SCAN+U+rVV10", "program": "dft", "energy_above_hull_meV_per_atom": 0, "magnetic_order": "antiferromagnetic", "kind_of_order_is_decided_in_this_method": false}, "notes_on_the_results": {"notes": ["The layer's gap comes out indirect, with its valence top at Y and its conduction bottom at a point near k = (0.45, 0.5), but by under 0.1 eV, too little for the method to settle.", "In HSE06, by the DFT code, at the same positions and without spin–orbit coupling, the layer's gap is 2.70 eV. The crystal's gap in HSE06 is 2.58 eV.", "The cell given is the layer's magnetic one, with 2 times the area of its chemical cell.", "Its electrons with a Hubbard U keep the orbitals that they fill in the crystal.", "The remaining notes are on the crystal's structure and ground state.", "The crystal's relaxation began in space group P-31c with 16 atoms in the primitive cell, and didn't keep that symmetry.", "The magnetic order is undecided, since the lowest states are too close to rank with confidence."]}, "run_times": {"this_property": ["r²SCAN+U+rVV10 single point, 9 runs (spin-polarised): from 21 s to 32 s (both of those: 32 atoms, 36 k-points) on 16 vCPUs (AMD EPYC), summing to 4.2 min.", "r²SCAN+U+rVV10 relaxation in a fixed cell, 4 runs (16 atoms, 12 k-points, spin-polarised, cell with vacuum): from 23 s (5 steps) to 47 s (6 steps) on 16 vCPUs (AMD EPYC), summing to 2.4 min.", "r²SCAN+U+rVV10 single point with band energies, 2 runs (16 atoms, 12 k-points, spin-polarised, cell with vacuum): 70 s (bands at 36 k-points) and 77 s (bands at 42 k-points) on 16 vCPUs (AMD EPYC).", "HSE06 single point with band energies, 2 runs (spin-polarised): 45 s (32 atoms, 12 k-points, bands at 3 k-points) and 48 s (16 atoms, 6 k-points, bands at 2 k-points, cell with vacuum) on 32 vCPUs (AMD EPYC).", "Together these used 3.2 vCPU-hours."]}}